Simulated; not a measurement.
{"formula": "Cs3RbOs2O8", "space_group": "P-3m1", "property": "orbital make-up of the electronic states", "method": {"name": "r²SCAN, with Löwdin's projections of the states", "program": "our DFT code", "known_error": "In our tests on 61 crystals, our DFT code and VASP agreed within 0.05 eV on a centre and 1 point on a share nine times in ten, but another choice of orbitals often changes a share by 10 to 60% of itself, and typically moves a centre by 0.1 eV, or by 0.3 for an early metal's d and 0.7 for a metal's p."}, "notes": ["Our DFT code projects the states on free atoms' orbitals, made orthogonal by Löwdin's method, and our own script averages over energy, so counts and shares are approximate.", "A shell's centre is the mean energy of the middle 80% of its filled states, over all its element's atoms, and its marks are the means around their 10% and 90% points. Its count includes its share of the bonds, so a formally empty shell has one too.", "What a shell has below the lowest energy that is counted, as in the 2s bands of N, O and F, is left out, so its count can be short.", "Energies are from the valence-band top, and states are counted down to −12 eV, or −17 for Cs 5p and Rb 4p. A shell may have gaps between its marks, so its centre is a mean and needn't be a level. Weight in a distant band can pull a mark far out, and the centre too.", "The shares of the highest filled and the lowest empty state are means over any states that are degenerate with them. Those within 0.3 eV can differ, since a flatter band nearby can outweigh that state.", "The rest of the states lies in shells that aren't named, such as most elements' outer s, or in no orbital, as between the atoms. Most metals' empty p shells aren't projected on, so their neighbours' counts and shares take in part of that weight.", "The empty d shell of Cs isn't projected on, so the other atoms' shares take in part of that weight.", "These states are calculated without spin–orbit coupling, which would split Cs 5p, Os 5d and Rb 4p.", "The remaining notes are on the crystal's structure and ground state.", "With spin–orbit coupling a gap in r²SCAN is usually too narrow, so it needn't be nearer the real one than the gap without.", "The magnetic orders were compared without spin–orbit coupling, which is strong on Os, and can change which is lowest.", "r²SCAN can choose the wrong magnetic order, or give one to a crystal that really has none."], "caution": "The crystal's structure or ground state is in some doubt; see the notes after the results.", "structure": {"cell": {"a": 6.521, "c": 8.503}, "sites": [["Cs", "1a", 0, 0, 0], ["Cs", "2d", "1/3", "2/3", 0.3429], ["Rb", "1b", 0, 0, 0.5], ["Os", "2d", "1/3", "2/3", 0.7967], ["O", "2d", "1/3", "2/3", 1.0046], ["O", "6i", 0.187, 0.813, 0.7123]], "relaxed_in": "r²SCAN", "starting_structure": "a calculated one from the Alexandria database"}, "values": {"filled_shells": {"Cs 5p": {"electrons_per_atom": 5.9, "centre_eV": -8.91, "lower_mark_eV": -9.2, "upper_mark_eV": -8.1}, "Rb 4p": {"electrons_per_atom": 5.9, "centre_eV": -11.17, "lower_mark_eV": -11.2, "upper_mark_eV": -10.5}, "Os 5d": {"electrons_per_atom": 5.1, "centre_eV": -6.01, "lower_mark_eV": -7.2, "upper_mark_eV": -0.4}, "O 2p": {"electrons_per_atom": 4.9, "centre_eV": -4.52, "lower_mark_eV": -6.9, "upper_mark_eV": -2.4}}, "shares_within_0.3_eV_of_the_valence_band_top_percent": {"O 2p": 53, "Os 5d": 43, "the rest": 4}, "shares_within_0.3_eV_of_the_conduction_band_bottom_percent": {"Os 5d": 51, "O 2p": 42, "the rest": 6}, "shares_of_the_highest_filled_state_percent": {"O 2p": 54, "Os 5d": 43, "the rest": 3}, "shares_of_the_lowest_empty_state_percent": {"Os 5d": 50, "O 2p": 40, "the rest": 10}}, "ground_state": {"method": "r²SCAN", "program": "our DFT code", "energy_above_hull_meV_per_atom": 27, "magnetic_order": "antiferromagnetic"}, "notes_on_the_results": {"notes": ["The highest energy at which Cs 5p holds most of the states is −8.61 eV, and the next band begins 1.45 eV above that. The highest energy at which Rb 4p holds most of the states is −11.06 eV, and the next band begins 1.70 eV above that.", "The remaining notes are on the crystal's structure and ground state.", "Without a U, the gap in r²SCAN of a compound with moments on an open d shell can be several times too narrow."]}, "run_times": {"this_property": ["Our DFT code, r²SCAN single point with density of states (28 atoms, 5×5×5 k-mesh, 10×10×10 k-mesh for the density of states, spin-polarised): 3.6 min on 16 vCPUs (AMD EPYC)."]}}